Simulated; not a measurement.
{"step": "NH* + O* → OH* + N*", "face": "θ-CuAl₂(001)", "about": "Part of a network of reactions for the thermal atomic layer deposition of CuAl2 on itself. The slab was cut from the crystal at rev-vdW-DF2's lattice (a = 6.044, c = 4.870 Å), and is 7.1 Å thick, with its lowest 55% of atoms held and Al outermost. In rev-vdW-DF2 it had the lowest surface energy of 29 endings of 9 low-index faces that aren't polar, each in its smallest cell, at chemical potentials midway between those of the film's equilibria with its two neighbouring solids. In rev-vdW-DF2's tests of this slab with Cl, CO and an adatom, a finer k-mesh than the energies' moved an energy of adsorption by up to 0.07 eV (5.8%), a wider cell (where the site was the same) by 0.02 eV (1.8%), and more held layers by 0.10 eV (8.0%), where the percentages are of those energies' mean size. The film is taken to be this form of the crystal, though it may grow in another, or be amorphous.", "method": "Plane-wave PAW DFT in our DFT code. rev-vdW-DF2 made the structures and vibrations, from starts that learned potentials proposed, and r²SCAN+rVV10, optB88-vdW and RPBE are single points on those structures. optB88-vdW is close kin to rev-vdW-DF2, so their agreement shows little, and RPBE has no dispersion, so it binds large fragments too weakly. A star marks what is adsorbed. Each fragment is alone in its cell on a clean face, where a film that grows is crowded and rough. Energies are electronic, with no zero-point energy unless they say so. The slab is Al64Cu24, with its lowest 48 atoms held, in a cell of 1.46 nm² by 22.5 Å, with a dipole correction. Its k-mesh is 3×3 for structures and 3×3 for energies, which are extrapolated from a Gaussian smearing of 0.2 eV. Each energy had a search for lower electronic states. rev-vdW-DF2's also tested for a magnet, and the other methods have spin only where it found one. Wavenumbers are with the slab held still, so by the reduced mass the stretch of a bond to one of its atoms is too low, by up to about half where that atom is much the lighter. Reactants and products are each at their lowest found, and apart, from runs that aren't among those timed here. Atoms count as bonded within 1.22 times the sum of their covalent radii plus 0.1 Å, and hollows of different stacking aren't told apart.", "search": "The learned potential PET-MAD began 18 scans and 40 guesses with the bonds half made, and refined the lowest, which it also tried at 24 other places. Another learned potential climbed from 32 copies of the lowest tops. DFT tried 1 of the lowest paths, and a lower one may exist. Moves between sites and conformers are taken to be faster than the step. One calculator jumped between all these structures, which is the likely cause of any warning on its trajectory's energy.", "known_errors": ["Against 15 barriers of small molecules on Ru, Rh, Ir and NiAl, derived from measurements (three are those of functionals that match molecular beams, one of them RPBE), the mean absolute error was 0.41 eV (46% of the mean size) in rev-vdW-DF2, 0.50 (55%) in r²SCAN+rVV10, 0.35 (39%) in optB88-vdW and 0.16 (18%) in RPBE. On average rev-vdW-DF2 put the 7 from the gas 0.56 eV (77%) too low, the 5 splittings on the surface 0.29 eV (31%) too low and the 3 recombinations 0.28 eV (22%) too high. In rev-vdW-DF2, 29 differences between them of over 0.2 eV (0.87 on average) were 58% off, and 86% had the right sign. So rev-vdW-DF2 missed our pass mark (0.2 eV and 25%, with differences under 50% off and 85% right in sign). RPBE met it. Trends between faces are barely tested. No measured case had a halogen, a precursor or a large ligand, or was on Mo or a silicide.", "A random 162 steps were searched again on PET-MAD alone, about three times as hard and from another seed. In rev-vdW-DF2 its top was over 0.1 eV lower (about 14% of a typical barrier) in 24, and that much higher in 11. Only 10 of the lower ones were converged saddles that lead to the products, and those were at most 0.5 eV lower.", "As a test of the program alone, VASP made r²SCAN+rVV10 single points on the same structures for 1099 steps of smaller fragments without spin. Its barriers differed from our DFT code's by a mean 0.004 eV (0.6% of their mean size), and by at most 0.03."], "outcome": "The top is a saddle that was converged on DFT's forces, with a negative curvature along its mode. DFT relaxations from its two sides gave the structures before and after it. Those could stop at 0.05 eV/Å, so either may be a shelf and no true minimum.", "top_above_the_reactants_eV": {"rev-vdW-DF2": 1.92, "r²SCAN+rVV10": 2.16, "optB88-vdW": 1.94, "RPBE": 1.91, "range": "0.25 eV, 13% of their mean size (0.24 eV without RPBE)"}, "reaction_energy_eV": {"rev-vdW-DF2": 1.29, "r²SCAN+rVV10": 1.29, "optB88-vdW": 1.32, "RPBE": 1.24, "range": "0.08 eV, 6% of their mean size (0.03 eV without RPBE)", "signs": "agree"}, "rates": {"about": "By transition-state theory, at kT/h over the highest in free energy of the top and the two sides, with no tunnelling, diffusion or count of equivalent paths. Where two fragments meet, a constant is per site, and is to be multiplied by both coverages. The adsorbate's atoms vibrate harmonically on a rigid slab, with imaginary modes and those under 50 cm⁻¹ raised to that, which understates the entropy of what is loosely bound.", "°C": [200, 300, 400], "forward": {"rev-vdW-DF2_zero_point_change_to_the_top_eV": -0.11, "rev-vdW-DF2_prefactor_over_the_top_at_300_°C_per_s": "7.5e+12", "log10_rate_constant_per_s": {"rev-vdW-DF2": [-6.4, -3.0, -0.7], "r²SCAN+rVV10": [-9.0, -5.2, -2.5], "optB88-vdW": [-6.7, -3.2, -0.8], "RPBE": [-6.3, -2.9, -0.5], "range": [2.7, 2.3, 2.0], "range_without_RPBE": [2.6, 2.2, 1.8]}}, "backward": {"rev-vdW-DF2_zero_point_change_to_the_top_eV": -0.11, "rev-vdW-DF2_prefactor_over_the_top_at_300_°C_per_s": "4.2e+12", "log10_rate_constant_per_s": {"rev-vdW-DF2": [7.0, 8.0, 8.7], "r²SCAN+rVV10": [4.4, 5.8, 6.8], "optB88-vdW": [7.1, 8.1, 8.8], "RPBE": [6.7, 7.7, 8.4], "range": [2.7, 2.3, 2.0], "range_without_RPBE": [2.7, 2.3, 2.0]}}}, "in_rev-vdW-DF2": {"apart": {"NH*": "N to 3 Al", "O*": "O to 3 Al", "N*": "N to 3 Al", "OH*": "O to 2 Al"}, "along_the_path": {"before": {"eV_against_the_top_on_the_structures_mesh": -1.16, "parting_N1–H2_Å": 1.03, "forming_H2–O3_Å": 3.01, "bonded": "N to 3 Al; O to 2 Al"}, "top": {"eV_against_the_top_on_the_structures_mesh": 0.0, "parting_N1–H2_Å": 1.34, "forming_H2–O3_Å": 1.23, "bonded": "N to 3 Al; H to 1 Al; O to 2 Al"}, "after": {"eV_against_the_top_on_the_structures_mesh": -0.52, "parting_N1–H2_Å": 2.64, "forming_H2–O3_Å": 0.98, "bonded": "N to 3 Al; O to 2 Al"}}, "at_the_top": {"bonds_to_the_slab_Å": {"N1–Al(s)": [1.86, 1.89, 1.96], "H2–Al(s)": [1.95], "O3–Al(s)": [1.81, 1.91]}, "own_bonds_Å": {"N1–H2": 1.34, "H2–O3": 1.23}, "bader_charge_e": -3.24, "bader_charges_e": {"N1": -2.2, "H2": 0.52, "O3": -1.56}, "work_function_eV": {"clean": 4.06, "with_it": 4.24}, "largest_move_of_a_slab_atom_Å": 0.62, "wavenumbers_cm-1": "1433i 256 373 414 479 520 739 1197 1582", "structure_Å": "N1 0.00 0.00 1.10; H2 1.02 0.58 1.75; O3 2.21 0.85 1.54; Al(s) 1.70 -0.48 0.27; Al(s) -1.10 -1.33 0.35; Al(s) -0.60 1.48 0.14; Al(s) 2.69 2.17 0.41"}}, "run_times": ["a search for a fragment's poses with the learned potential PET-MAD (90 atoms): 124 s on 16 vCPUs (AMD EPYC).", "a search for a step's saddles with the learned potential PET-MAD (91 atoms): 410 s on 16 vCPUs (AMD EPYC).", "rev-vdW-DF2 search for a saddle and its ends in our DFT code, with the learned potential PET-MAD choosing the steps (91 atoms): 695 s on 16 vCPUs (AMD EPYC).", "rev-vdW-DF2 relaxation of a slab in our DFT code (88 atoms): 45 s on 16 vCPUs (AMD EPYC).", "rev-vdW-DF2 single point on a slab in our DFT code, with a search for lower electronic states, 3 runs (88 to 91 atoms): 23 to 300 s each on 16 vCPUs (AMD EPYC).", "r²SCAN+rVV10 single point on a slab in our DFT code, with a search for lower electronic states, 2 runs (88 to 91 atoms): 96 to 178 s each on 16 vCPUs (AMD EPYC).", "optB88-vdW single point on a slab in our DFT code, with a search for lower electronic states, 2 runs (88 to 91 atoms): 29 to 73 s each on 16 vCPUs (AMD EPYC).", "RPBE single point on a slab in our DFT code, with a search for lower electronic states, 2 runs (88 to 91 atoms): 28 to 49 s each on 16 vCPUs (AMD EPYC).", "searches for saddles and their ends with a learned potential, and not DFT (91 atoms): 9 s on one shared H100.", "rev-vdW-DF2 force constants of an adsorbate by finite differences in our DFT code (91 atoms): 536 s on 16 vCPUs (AMD EPYC)."]}